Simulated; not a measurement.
{"material": "amorphous Mg₀.₆B₀.₄O₁.₂ on GaN", "family": "amorphous insulators on GaN and silicon carbide", "design": {"channel": "GaN", "host": "Mg", "guest": "B", "share": 0.4, "nitrogen": 0}, "what": "one cell of amorphous Mg₀.₆B₀.₄O₁.₂", "formula": "Mg36B24O72", "method": "Quenched from the melt with the learned potential PET-MAD, which also gave the vibrations, and relaxed with its cell in r²SCAN (our DFT code). The gap with vibrations is from one snapshot, so its difference from the gap at rest is noisy. A gap is at Γ. It passes over one filled level for every 20 anions, and up to as many empty ones that are spread over fewer than ten atoms. The optical permittivity is from r²SCAN in VASP.", "check_against_measurements": {"summary": "Barriers for holes were compared with 18 photoemission values from three groups, mostly of simple oxides on GaN. A change of insulator within one group's values was 0.63 eV off, against 1.03 eV for predicting no change, but among the metal oxides alone it was hardly better than predicting no change. Barriers for electrons failed the same check (1.6 eV off, no better than no change), and oxynitrides, the interface's own dipole and the other properties are unchecked.", "properties": {"barrier for holes": {"bar": "missed, with an error in a change of 0.63 eV, where 0.5 was allowed and predicting no change gives 1.03", "least_change_taken_as_resolved": "0.65 eV"}}, "failed": {"barrier for electrons": "an error in a change of 1.63 eV, against a bar of 0.50 and 1.60 for predicting no change"}}, "known_limit": "Against 12 measured cases on GaN and SiC, ten of this method's conduction edges were within about 0.8 eV, as often high as low. MgO's was about 3 eV too low, and that of an oxide of Al and Ti 1.5 eV too high. So a change in the barrier for electrons between insulators was no better than predicting none.", "caveats": ["By our own rule, a cell is partly crystallised if its cations' strongest Bragg peak is over half a perfect crystal's. Glassy ones have 0.15 to 0.4 of it, and some lie between.", "The hybrid's gaps of these glasses can miss those of real films by about 2 eV either way. Silica's is 9.9 eV against a measured 8.9 (Afanas'ev and Stesmans, 2000), and MgO's barriers on GaN are 2.3 eV for holes and 0.1 for electrons, against a measured 1.2 and 2.8 (Supardan and colleagues, 2019)."], "quench_ps": 14.7, "partly_crystallised": false, "density_g_cm3": 2.35, "optical_permittivity_zz": 2.333, "gap_ev": {"r2scan": 4.352, "hse06": 5.467, "dielectric_dependent_pbe0": 7.956, "dielectric_dependent_pbe0_with_vibrations": 7.662}, "cations": {"B": {"anions_around": 3.042, "median_bond_angstrom": 1.377}, "Mg": {"anions_around": 4.778, "median_bond_angstrom": 2.029}}, "largest_force_left_ev_angstrom": 0.037, "structure_from_learned_potential": {"lattice_angstrom": [[11.73, 0.0, 0.0], [0.0, 11.73, 0.0], [0.0, 0.0, 11.73]], "sites_fractional": [["Mg", 0.5005, 0.69, 0.9734], ["B", 0.3033, 0.6406, 0.8199], ["O", 0.2425, 0.5711, 0.7435], ["O", 0.6143, 0.7672, 0.0805], ["O", 0.1103, 0.8158, 0.6667], ["O", 0.4889, 0.2256, 0.6792], ["Mg", 0.8677, 0.044, 0.2588], ["Mg", 0.3381, 0.3781, 0.2415], ["B", 0.4194, 0.0831, 0.9009], ["O", 0.1804, 0.9423, 0.9379], ["O", 0.0656, 0.1478, 0.7716], ["B", 0.806, 0.2136, 0.0794], ["O", 0.5349, 0.9222, 0.1794], ["Mg", 0.5213, 0.7365, 0.2271], ["O", 0.0429, 0.6885, 0.8376], ["O", 0.5953, 0.5629, 0.2406], ["Mg", 0.3677, 0.4373, 0.9582], ["O", 0.654, 0.227, 0.4727], ["B", 0.7407, 0.164, 0.4272], ["O", 0.3932, 0.6955, 0.112], ["O", 0.5127, 0.0701, 0.8197], ["O", 0.6046, 0.5489, 0.9028], ["O", 0.2954, 0.4103, 0.6295], ["B", 0.6394, 0.5458, 0.5766], ["O", 0.4732, 0.1259, 0.0113], ["O", 0.7734, 0.4466, 0.8676], ["O", 0.7329, 0.0526, 0.3885], ["Mg", 0.1675, 0.123, 0.8949], ["Mg", 0.8347, 0.4486, 0.7119], ["O", 0.3847, 0.9585, 0.9261], ["Mg", 0.8765, 0.3222, 0.2941], ["Mg", 0.0924, 0.6372, 0.6881], ["B", 0.762, 0.7877, 0.2785], ["O", 0.8223, 0.1973, 0.1932], ["O", 0.851, 0.2917, 0.6668], ["B", 0.2866, 0.9474, 0.9899], ["Mg", 0.5162, 0.6003, 0.7686], ["B", 0.4518, 0.2402, 0.0495], ["Mg", 0.1051, 0.8939, 0.3521], ["Mg", 0.9398, 0.7817, 0.1639], ["O", 0.2079, 0.1897, 0.6242], ["O", 0.2915, 0.7539, 0.8231], ["Mg", 0.1285, 0.1144, 0.4467], ["B", 0.5041, 0.8848, 0.5637], ["O", 0.8206, 0.0389, 0.8562], ["Mg", 0.319, 0.9178, 0.4675], ["B", 0.102, 0.1578, 0.6605], ["B", 0.1095, 0.3729, 0.3438], ["O", 0.9031, 0.2055, 0.0086], ["Mg", 0.6789, 0.286, 0.6334], ["O", 0.088, 0.8429, 0.1905], ["Mg", 0.4187, 0.8675, 0.7843], ["O", 0.4861, 0.8825, 0.4453], ["O", 0.9365, 0.016, 0.082], ["B", 0.3221, 0.6018, 0.1437], ["O", 0.7144, 0.497, 0.0948], ["O", 0.4769, 0.1036, 0.3241], ["O", 0.943, 0.6287, 0.4615], ["O", 0.7562, 0.6326, 0.7908], ["O", 0.0024, 0.0278, 0.3614], ["O", 0.1401, 0.6364, 0.5042], ["Mg", 0.6726, 0.7779, 0.7351], ["O", 0.3915, 0.2428, 0.1485], ["B", 0.0425, 0.6895, 0.4791], ["Mg", 0.8244, 0.9226, 0.9826], ["Mg", 0.9019, 0.0428, 0.5015], ["B", 0.3706, 0.1342, 0.3711], ["B", 0.8247, 0.9652, 0.7614], ["O", 0.2817, 0.385, 0.8263], ["O", 0.4784, 0.4246, 0.3327], ["Mg", 0.8891, 0.7149, 0.8583], ["B", 0.2725, 0.4519, 0.7325], ["O", 0.744, 0.4291, 0.2845], ["O", 0.8628, 0.7608, 0.0176], ["O", 0.545, 0.6082, 0.6109], ["O", 0.8507, 0.2054, 0.4258], ["O", 0.5354, 0.7596, 0.8243], ["Mg", 0.1067, 0.9761, 0.098], ["Mg", 0.5262, 0.2718, 0.3824], ["O", 0.0979, 0.2902, 0.4332], ["O", 0.7046, 0.232, 0.0282], ["O", 0.0191, 0.1402, 0.5784], ["Mg", 0.8906, 0.1591, 0.753], ["B", 0.6857, 0.4877, 0.2055], ["B", 0.9409, 0.5252, 0.5267], ["Mg", 0.7467, 0.6613, 0.0837], ["O", 0.0304, 0.8074, 0.4805], ["O", 0.1596, 0.9537, 0.5218], ["O", 0.4907, 0.3304, 0.988], ["Mg", 0.5797, 0.7188, 0.4716], ["Mg", 0.4239, 0.0568, 0.164], ["O", 0.2323, 0.6294, 0.2096], ["O", 0.6773, 0.4539, 0.6367], ["B", 0.551, 0.1654, 0.7533], ["O", 0.9692, 0.527, 0.6386], ["Mg", 0.656, 0.3847, 0.9777], ["O", 0.2174, 0.4279, 0.3505], ["O", 0.692, 0.5923, 0.483], ["Mg", 0.2497, 0.3316, 0.4961], ["Mg", 0.593, 0.9647, 0.3441], ["O", 0.6068, 0.8435, 0.5983], ["O", 0.2882, 0.9543, 0.1068], ["O", 0.0919, 0.1341, 0.0391], ["Mg", 0.1388, 0.8179, 0.8292], ["O", 0.8124, 0.6822, 0.2472], ["Mg", 0.6609, 0.1031, 0.9246], ["O", 0.3468, 0.4922, 0.113], ["Mg", 0.2588, 0.6346, 0.3767], ["B", 0.977, 0.1224, 0.0429], ["O", 0.2807, 0.0619, 0.3726], ["O", 0.2571, 0.8078, 0.3582], ["Mg", 0.9485, 0.2906, 0.5314], ["Mg", 0.2516, 0.7956, 0.1927], ["O", 0.6668, 0.9589, 0.0238], ["O", 0.6577, 0.7926, 0.3304], ["O", 0.0265, 0.3885, 0.269], ["O", 0.3636, 0.244, 0.4098], ["O", 0.3878, 0.5867, 0.8807], ["O", 0.8453, 0.0111, 0.6581], ["O", 0.8957, 0.4383, 0.4685], ["O", 0.6614, 0.1932, 0.7756], ["B", 0.1048, 0.8633, 0.5648], ["B", 0.7126, 0.5436, 0.8545], ["O", 0.4091, 0.911, 0.6252], ["Mg", 0.3312, 0.2493, 0.7254], ["B", 0.5072, 0.5345, 0.3175], ["O", 0.4515, 0.6301, 0.358], ["O", 0.3257, 0.1478, 0.8652], ["B", 0.6071, 0.8879, 0.0915], ["O", 0.8117, 0.8522, 0.7896], ["Mg", 0.8077, 0.5589, 0.3731], ["O", 0.8215, 0.8801, 0.2422]]}, "structure_after_r2scan": {"lattice_angstrom": [[11.662, -0.048, 0.001], [-0.048, 11.728, -0.146], [0.001, -0.146, 11.815]], "sites_fractional": [["Mg", 0.5025, 0.6899, 0.9683], ["B", 0.3039, 0.6365, 0.8115], ["O", 0.2389, 0.5639, 0.7395], ["O", 0.6162, 0.7669, 0.0798], ["O", 0.1056, 0.8046, 0.6599], ["O", 0.4957, 0.2297, 0.6852], ["Mg", 0.8694, 0.0444, 0.2693], ["Mg", 0.3347, 0.384, 0.2179], ["B", 0.4209, 0.0832, 0.8974], ["O", 0.1795, 0.9418, 0.9347], ["O", 0.0489, 0.1554, 0.7848], ["B", 0.8, 0.2118, 0.0939], ["O", 0.5352, 0.923, 0.1792], ["Mg", 0.5229, 0.7391, 0.2234], ["O", 0.0442, 0.6864, 0.8356], ["O", 0.5898, 0.5625, 0.2342], ["Mg", 0.3736, 0.4372, 0.9461], ["O", 0.6489, 0.2304, 0.4722], ["B", 0.735, 0.1608, 0.4349], ["O", 0.3923, 0.7007, 0.106], ["O", 0.5167, 0.072, 0.8179], ["O", 0.6069, 0.551, 0.9016], ["O", 0.2892, 0.4, 0.6254], ["B", 0.6343, 0.551, 0.5725], ["O", 0.4779, 0.1257, 0.0082], ["O", 0.7781, 0.4521, 0.8642], ["O", 0.7269, 0.0465, 0.4044], ["Mg", 0.1657, 0.1341, 0.8955], ["Mg", 0.8329, 0.4561, 0.7056], ["O", 0.3848, 0.9596, 0.9203], ["Mg", 0.8599, 0.3157, 0.3058], ["Mg", 0.0906, 0.6317, 0.6864], ["B", 0.7623, 0.7894, 0.2793], ["O", 0.8017, 0.1868, 0.2058], ["O", 0.842, 0.2977, 0.6645], ["B", 0.2866, 0.9495, 0.9848], ["Mg", 0.5244, 0.5998, 0.7614], ["B", 0.4573, 0.2412, 0.0444], ["Mg", 0.1104, 0.9004, 0.3527], ["Mg", 0.9418, 0.7862, 0.1669], ["O", 0.1996, 0.1687, 0.6415], ["O", 0.2917, 0.7502, 0.8131], ["Mg", 0.1294, 0.1132, 0.4696], ["B", 0.5076, 0.8875, 0.568], ["O", 0.819, 0.0456, 0.8658], ["Mg", 0.3229, 0.9265, 0.4736], ["B", 0.0895, 0.1539, 0.6753], ["B", 0.1035, 0.3423, 0.3367], ["O", 0.9047, 0.2126, 0.0349], ["Mg", 0.6682, 0.2919, 0.6351], ["O", 0.0921, 0.8478, 0.1904], ["Mg", 0.4203, 0.8635, 0.7827], ["O", 0.4898, 0.8864, 0.4505], ["O", 0.9398, 0.0197, 0.0899], ["B", 0.3238, 0.6055, 0.1379], ["O", 0.7157, 0.4974, 0.0931], ["O", 0.4733, 0.1057, 0.3217], ["O", 0.9575, 0.6138, 0.4461], ["O", 0.7571, 0.6359, 0.7889], ["O", 0.0004, 0.0247, 0.3744], ["O", 0.1558, 0.6289, 0.4908], ["Mg", 0.678, 0.7855, 0.7393], ["O", 0.3986, 0.2458, 0.144], ["B", 0.0565, 0.6777, 0.4659], ["Mg", 0.8272, 0.9261, 0.9873], ["Mg", 0.8934, 0.041, 0.51], ["B", 0.3733, 0.137, 0.3829], ["B", 0.8248, 0.9705, 0.7716], ["O", 0.2814, 0.3803, 0.8205], ["O", 0.4672, 0.4297, 0.3269], ["Mg", 0.8918, 0.717, 0.8622], ["B", 0.2689, 0.4449, 0.7278], ["O", 0.7344, 0.4287, 0.2816], ["O", 0.8653, 0.7633, 0.0208], ["O", 0.5365, 0.6113, 0.6014], ["O", 0.8466, 0.1997, 0.4318], ["O", 0.5394, 0.7604, 0.8233], ["Mg", 0.1096, 0.9782, 0.0953], ["Mg", 0.5272, 0.2785, 0.375], ["O", 0.0975, 0.2861, 0.4442], ["O", 0.7041, 0.2342, 0.0341], ["O", 0.0081, 0.1395, 0.5904], ["Mg", 0.8729, 0.169, 0.7575], ["B", 0.6812, 0.4873, 0.2008], ["B", 0.9441, 0.5164, 0.5144], ["Mg", 0.7495, 0.6616, 0.0832], ["O", 0.0406, 0.795, 0.4691], ["O", 0.1598, 0.9473, 0.5263], ["O", 0.4944, 0.3302, 0.9821], ["Mg", 0.5819, 0.7238, 0.4704], ["Mg", 0.427, 0.0608, 0.1616], ["O", 0.2418, 0.6298, 0.2153], ["O", 0.6693, 0.4623, 0.6373], ["B", 0.5564, 0.1696, 0.7591], ["O", 0.9718, 0.5221, 0.6261], ["Mg", 0.6631, 0.3831, 0.9721], ["O", 0.2122, 0.3913, 0.3236], ["O", 0.6937, 0.596, 0.4832], ["Mg", 0.2553, 0.3443, 0.4782], ["Mg", 0.589, 0.9676, 0.3445], ["O", 0.6092, 0.8435, 0.6027], ["O", 0.2905, 0.9584, 0.1013], ["O", 0.0954, 0.1373, 0.0428], ["Mg", 0.1393, 0.8174, 0.8219], ["O", 0.8131, 0.6835, 0.2477], ["Mg", 0.6584, 0.1035, 0.9316], ["O", 0.3458, 0.4979, 0.0976], ["Mg", 0.2785, 0.6581, 0.377], ["B", 0.9799, 0.1279, 0.0552], ["O", 0.2793, 0.0684, 0.3869], ["O", 0.2671, 0.8219, 0.3527], ["Mg", 0.946, 0.2885, 0.5349], ["Mg", 0.2549, 0.8, 0.1892], ["O", 0.6673, 0.9586, 0.0251], ["O", 0.6566, 0.7938, 0.3294], ["O", 0.0157, 0.3453, 0.2667], ["O", 0.3775, 0.2413, 0.4357], ["O", 0.3911, 0.5855, 0.8693], ["O", 0.8356, 0.0129, 0.6674], ["O", 0.8879, 0.4311, 0.4606], ["O", 0.6663, 0.2014, 0.7853], ["B", 0.1058, 0.853, 0.5599], ["B", 0.715, 0.5472, 0.8532], ["O", 0.4117, 0.914, 0.6289], ["Mg", 0.3309, 0.2423, 0.7181], ["B", 0.5029, 0.5378, 0.3127], ["O", 0.4542, 0.6371, 0.3561], ["O", 0.3276, 0.1487, 0.865], ["B", 0.608, 0.8879, 0.0918], ["O", 0.8187, 0.857, 0.8002], ["Mg", 0.8055, 0.5595, 0.3696], ["O", 0.8216, 0.882, 0.2447]]}, "run_times": ["r²SCAN and HSE06 on the channel's crystal in our DFT code (4 atoms): 11 s on 16 vCPUs (Intel Xeon).", "melt, quench and vibrations of the glass with PET-MAD, 6 runs (132 atoms): 3,853 to 4,611 s each on 4 vCPUs (AMD EPYC).", "r²SCAN relaxation of the glass in our DFT code, 6 runs (132 atoms): 146 to 517 s each on 16 vCPUs (AMD EPYC, Intel Xeon).", "levels of the glass in our DFT code, once with HSE06 and twice with dielectric-dependent PBE0, 6 runs (132 atoms): 343 to 592 s each on 16 vCPUs (Intel Xeon).", "melt and quench of the insulator on the channel with PET-MAD, 10 runs (320 atoms): 1,095 to 2,687 s each on 16 vCPUs (AMD EPYC, Intel Xeon).", "r²SCAN relaxation of the stack in our DFT code, 10 runs (410 atoms): 378 to 1,210 s each on 16 vCPUs (AMD EPYC, Intel Xeon)."]}